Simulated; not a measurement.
{"formula": "MgRh6SiP3", "space_group": "P-6m2", "property": "electric field gradients and quadrupole couplings", "method": {"name": "r²SCAN", "program": "dft", "known_error": "In our tests on 74 crystals, 83 quadrupole couplings of various elements lay typically 10% from the measured ones, and within 25% four times in five, though small ones can be far off."}, "notes": ["The gradients are for atoms at rest. Vzz is the tensor's principal value of largest size. A coupling is the size of eQVzz/h, for the isotope's tabulated quadrupole moment Q (Stone, IAEA, INDC(NDS)-0833, 2021). A site's number counts its element's sites in the structure's order."], "caution": "Some of these results are doubtful; see the notes after them.", "structure": {"cell": {"a": 7.067, "c": 3.501}, "sites": [["Mg", "1a", 0, 0, 0], ["Rh", "3j", 0.5361, 0.4639, 0], ["Rh", "3k", 0.1903, 0.8097, 0.5], ["Si", "1c", "1/3", "2/3", 0], ["P", "3k", 0.8122, 0.1878, 0.5]], "relaxed_in": "r²SCAN", "starting_structure": "a calculated one, made by putting other elements into a structure from the Materials Project or the Crystallography Open Database and relaxing it with the learned potential PET-OMat"}, "values": {"sites": {"Mg": {"Vzz_1e21_V_per_m2": -0.02}, "Rh1": {"Vzz_1e21_V_per_m2": -4.54, "asymmetry": 0.25}, "Rh2": {"Vzz_1e21_V_per_m2": -3.83, "asymmetry": 0.94}, "Si": {"Vzz_1e21_V_per_m2": 0.14, "asymmetry": 0.0}, "P": {"Vzz_1e21_V_per_m2": -3.37, "asymmetry": 0.8}}}, "ground_state": {"method": "r²SCAN", "program": "dft", "energy_above_hull_meV_per_atom": 0, "magnetic_order": "none"}, "notes_on_the_results": {"notes": ["At Mg, a coarser mesh of k-points changes the gradient by 27%.", "At Rh1, Rh2, Si and P, a coarser mesh of k-points may change the gradient by up to a quarter, or by 0.04 × 10²¹ V/m² where it is small.", "At Mg the asymmetry comes out as 0.00, with Vzz along c, and 25Mg's coupling and highest NQR line as 0.114 and 0.034 MHz. Only Vzz is given as a value, and it shows only that the gradient is near zero, since in a metal so small a one may be mostly the k-mesh's noise.", "Where the asymmetry is near 1, Vzz's sign and axis say little."]}, "run_times": {"this_property": ["r²SCAN single point with electric field gradients, 2 runs (11 atoms): 18 s (686 k-points) and 40 s (1,458 k-points) on 4 vCPUs (AMD EPYC)."]}}